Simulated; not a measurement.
{"material": "amorphous As₃₀Ge₂₄Te₂₆S₂₀", "nominal_atomic_percent": {"As": 30.0, "Ge": 24.0, "S": 20.0, "Te": 26.0}, "how_its_cells_were_made": "A learned potential (a NEP) cooled 6 melts of about 100 atoms (starting temperature 1200 K) at 0.7 K/ps, under 0.3 GPa, and another, PET-MAD, annealed them. VASP, in r²SCAN+rVV10 without spin, then relaxed each glass's atoms and volume at 0 K. The melts were cooled under a load, which was chosen to bring six trial glasses near their measured densities. So fast a quench leaves more disorder than a real glass has, and the composition may really crystallise or unmix.", "cell": "Number 1 of 6. One cell's values scatter about the glass's.", "atoms_in_the_cell": {"As": 30, "Ge": 24, "S": 20, "Te": 26}, "structure": {"method": "A learned potential's quench, last relaxed in r²SCAN+rVV10 by our DFT code.", "cubic_cell_side_angstrom": 14.26, "positions_angstrom": {"As": [[14.16, 0.4, 13.18], [6.11, 5.75, 4.33], [2.84, 1.31, 11.39], [3.62, 14.17, 13.24], [7.33, 6.77, 7.67], [0.33, 8.73, 12.94], [6.29, 7.35, 13.92], [2.64, 4.17, 5.23], [13.96, 5.79, 8.02], [7.09, 2.91, 6.17], [1.75, 0.17, 0.56], [7.57, 13.22, 8.65], [5.84, 5.03, 6.69], [2.65, 7.24, 10.67], [13.56, 0.27, 6.22], [10.87, 7.23, 13.98], [8.14, 9.49, 2.08], [5.81, 9.05, 1.4], [7.26, 3.61, 3.78], [7.41, 13.36, 0.88], [9.98, 1.38, 7.96], [12.62, 13.75, 0.66], [0.95, 11.34, 8.54], [4.89, 1.26, 9.97], [0.27, 7.91, 10.55], [5.7, 3.29, 11.27], [3.52, 3.48, 12.46], [11.37, 3.58, 13.33], [9.7, 13.95, 9.74], [0.05, 0.96, 9.59]], "Ge": [[10.47, 0.31, 14.04], [0.67, 2.06, 2.92], [7.82, 9.01, 4.47], [13.57, 13.23, 8.33], [8.44, 5.73, 11.48], [5.17, 11.14, 4.89], [2.07, 5.44, 7.35], [8.94, 10.4, 6.22], [4.8, 0.45, 4.5], [13.19, 3.61, 6.82], [2.43, 4.75, 10.68], [0.79, 13.2, 4.84], [10.74, 11.87, 5.38], [2.38, 12.27, 12.26], [7.73, 4.38, 13.46], [12.61, 9.32, 7.67], [10.83, 7.2, 5.16], [2.23, 10.26, 3.28], [8.3, 11.87, 2.62], [9.34, 5.47, 8.29], [13.6, 5.91, 11.65], [11.11, 5.73, 11.92], [13.73, 8.84, 4.12], [2.08, 11.68, 6.38]], "S": [[10.42, 8.65, 6.91], [2.11, 0.66, 4.06], [5.18, 1.73, 6.34], [0.13, 12.54, 12.35], [13.54, 7.44, 6.42], [3.12, 3.93, 8.73], [0.27, 4.08, 10.75], [4.26, 12.15, 6.67], [9.67, 4.21, 0.43], [6.82, 2.35, 13.02], [8.65, 6.92, 4.57], [10.52, 11.75, 3.09], [2.18, 9.65, 5.44], [4.06, 11.54, 2.97], [6.63, 5.47, 0.87], [10.61, 1.73, 12.29], [11.85, 7.7, 3.27], [12.73, 10.94, 5.79], [1.82, 2.4, 1.02], [5.64, 8.96, 5.09]], "Te": [[12.47, 1.34, 2.51], [2.97, 10.07, 13.56], [1.41, 1.38, 7.39], [1.35, 8.1, 2.18], [10.3, 0.18, 5.63], [0.64, 6.31, 13.9], [7.24, 12.74, 4.92], [3.09, 12.3, 9.76], [8.81, 1.22, 1.57], [11.37, 12.01, 9.16], [0.31, 4.4, 4.0], [9.14, 12.43, 13.36], [3.66, 5.87, 3.59], [6.34, 13.59, 10.98], [7.76, 10.6, 8.56], [6.36, 6.79, 10.1], [0.16, 11.74, 2.76], [12.13, 2.47, 9.19], [3.23, 7.67, 8.15], [8.73, 3.49, 9.83], [8.67, 8.25, 12.95], [5.51, 2.15, 2.58], [12.06, 9.47, 13.26], [5.77, 10.67, 13.6], [10.69, 4.65, 6.11], [10.89, 7.12, 9.61]]}}, "density": {"method": "The volume that VASP's r²SCAN+rVV10 gave after the learned potential's quench.", "known_error": "It was about 4% under the measured density in 32 chalcogenide glasses and films.", "g_per_cm3": 4.55}, "thermal_conductivity": {"method": "Calculated by the harmonic theory of Allen and Feldman, in r²SCAN+rVV10 without spin, by our plane-wave PAW DFT code. That relaxed the cell's atoms again at its volume, to 0.003 eV/Å, and found its force constants by perturbation theory, at 300 eV and Γ. They were interpolated to 4×4×4 wavevectors, with the long-ranged forces of the Born charges. A mode's diffusivity sums its couplings to the others by the heat flux, and we gave that sum's delta function a Gaussian's standard deviation of 0.45 meV, which is four spacings of the lower half of the modes. The modes have Bose–Einstein statistics, and the structure is frozen at every temperature. Anharmonicity, the long free paths of sound waves, any electrons' heat and a film's interfaces are left out.", "known_error": "It usually reads low, and it failed its check on changes. For about 35 chalcogenide glasses and films at room temperature, it gave a median of about 0.75 of the measured value, and 0.6 to 1.15 for eight in ten. Most bulk selenides read about 0.7, as did Ge₂Sb₂Te₅, the best-measured film, while one laboratory's films and two Te-rich glasses mostly read high. It followed the changes among bulk Ge–Ga–Se glasses, but among like tellurides it did worse than assuming none. Other temperatures are unchecked, and many such glasses soften or crystallise below 600 K.", "at_300_k_w_per_m_k": 0.157, "along_x_y_and_z_at_300_k_w_per_m_k": [0.196, 0.136, 0.14], "by_temperature_w_per_m_k": {"100 K": 0.142, "150 K": 0.151, "200 K": 0.154, "250 K": 0.156, "300 K": 0.157, "400 K": 0.158, "500 K": 0.159, "600 K": 0.159}}, "dielectric_response": {"method": "Perturbation theory in r²SCAN+rVV10 by our DFT code, on one shifted k-point, with the ions' part from the harmonic modes at Γ. One soft mode can dominate that part in a cell.", "known_error": "These weren't checked against measurements, and defect levels in a quenched cell's gap can inflate them. In 99 chalcogenide cells the electronic constant was a median 6% above that of a method in VASP, and the static one 9%. In this cell, the program warned that the k-points may be too few for this response.", "electronic_dielectric_constant": 11.7, "static_dielectric_constant": 17.6, "mean_born_charges_e": {"As": 0.39, "Ge": 2.27, "S": -2.0, "Te": -1.0}}, "run_times": ["r²SCAN+rVV10 relaxation, perturbation theory with a field and Allen–Feldman sums in our DFT code (100 atoms): 1,046 s on 16 vCPUs (AMD EPYC)."]}